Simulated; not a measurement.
{"formula": "RbKAs2S4", "space_group": "C2", "property": "orbital make-up of the electronic states", "method": {"name": "r²SCAN+rVV10, with Löwdin's projections of the states", "program": "our DFT code", "known_error": "In our tests on 61 crystals, our DFT code and VASP agreed within 0.05 eV on a centre and 1 point on a share nine times in ten, but another choice of orbitals often changes a share by 10 to 60% of itself, and typically moves a centre by 0.1 eV, or by 0.3 for an early metal's d and 0.7 for a metal's p."}, "notes": ["Our DFT code projects the states on free atoms' orbitals, made orthogonal by Löwdin's method, and our own script averages over energy, so counts and shares are approximate.", "A shell's centre is the mean energy of the middle 80% of its filled states, over all its element's atoms, and its marks are the means around their 10% and 90% points. Its count includes its share of the bonds, so a formally empty shell has one too.", "Energies are from the valence-band top, and states are counted down to −17 eV. A shell may have gaps between its marks, so its centre is a mean and needn't be a level. Weight in a distant band can pull a mark far out, and the centre too.", "The shares of the highest filled and the lowest empty state are means over any states that are degenerate with them. Those within 0.3 eV can differ, since a flatter band nearby can outweigh that state.", "The rest of the states lies in shells that aren't named, such as most elements' outer s, or in no orbital, as between the atoms. Most metals' empty p shells aren't projected on, so their neighbours' counts and shares take in part of that weight.", "These states are calculated without spin–orbit coupling, which would split Rb 4p.", "The remaining notes are on the crystal's structure and ground state.", "The gap in r²SCAN+rVV10 is typically 20 to 30% too narrow, by our tests."], "values": {"filled_shells": {"Rb 4p": {"electrons_per_atom": 6.0, "centre_eV": -10.15, "lower_mark_eV": -10.3, "upper_mark_eV": -9.9}, "K 3p": {"electrons_per_atom": 6.0, "centre_eV": -13.21, "lower_mark_eV": -13.3, "upper_mark_eV": -13.0}, "As 4s": {"electrons_per_atom": 1.8, "centre_eV": -10.03, "lower_mark_eV": -14.6, "upper_mark_eV": -2.3}, "As 4p": {"electrons_per_atom": 2.7, "centre_eV": null, "lower_mark_eV": null, "upper_mark_eV": -1.4}, "S 3p": {"electrons_per_atom": 4.7, "centre_eV": -2.06, "lower_mark_eV": -5.4, "upper_mark_eV": -0.4}}, "shares_within_0.3_eV_of_the_valence_band_top_percent": {"S 3p": 76, "As 4s": 10, "As 4p": 10, "the rest": 3}, "shares_within_0.3_eV_of_the_conduction_band_bottom_percent": {"As 4p": 44, "S 3p": 33, "As 4s": 5, "the rest": 18}, "shares_of_the_highest_filled_state_percent": {"S 3p": 72, "As 4s": 15, "As 4p": 9, "the rest": 4}, "shares_of_the_lowest_empty_state_percent": {"As 4p": 45, "S 3p": 32, "As 4s": 6, "the rest": 17}}, "structure": {"cell": {"a": 8.429, "b": 9.695, "c": 6.498, "beta": 118.7}, "sites": [["Rb", "2a", 0, 0, 0], ["K", "2b", 0, 0.6909, 0.5], ["As", "2a", 0, 0.4158, 0], ["As", "2b", 0, 0.2736, 0.5], ["S", "4c", 0.196, 0.4126, 0.4579], ["S", "4c", 0.1977, 0.2773, 0.9606]], "relaxed_in": "r²SCAN+rVV10", "starting_structure": "a calculated one from the Open Quantum Materials Database"}, "ground_state": {"method": "r²SCAN+rVV10", "program": "our DFT code", "energy_above_hull_meV_per_atom": 44, "magnetic_order": "none"}, "notes_on_the_results": {"notes": ["Part of As 4p lies far down, among the s bands, which pull its lower mark down to −11.9 eV, and can pull its centre too, which comes out at −4.25 eV, so neither is given as a value.", "The highest energy at which Rb 4p holds most of the states is −9.96 eV, with no empty range between that and the next filled states. The highest energy at which K 3p holds most of the states is −13.01 eV, with no empty range between that and the next filled states."]}, "run_times": {"this_property": ["Our DFT code, r²SCAN+rVV10 single point with density of states (8 atoms, 5×5×5 k-mesh, 10×10×10 k-mesh for the density of states): 24 s on 16 vCPUs (AMD EPYC)."]}}